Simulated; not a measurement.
{"formula": "K4La3ScTe8", "space_group": "R-3m", "property": "Bader charges", "method": {"name": "r²SCAN+rVV10, with Bader's analysis of the density", "program": "our DFT code", "known_error": "In our tests on over 100 crystals, our DFT code's and VASP's mean charges of an element differed by 0.01 e in the median, and by about 0.3 e at most, in perchlorates, where our DFT code's match a calculation with all the electrons."}, "notes": ["A Bader charge is not an oxidation state: in a salt it's usually smaller, and in an alloy it also counts how the atoms share the space.", "Our own script averages the atoms' charges, and gives any maximum of the density on a bond between two like atoms of a non-metal or metalloid to those atoms.", "The values leave out spin–orbit coupling.", "The remaining notes are on the crystal's structure and ground state.", "The gap in r²SCAN+rVV10 is typically 20 to 30% too narrow, by our tests.", "With spin–orbit coupling a gap in r²SCAN+rVV10 is usually too narrow, so it needn't be nearer the real one than the gap without."], "values": {"mean_charges_e": {"K": 0.79, "La": 1.75, "Sc": 1.75, "Te": -1.27}, "mean_basin_volumes_Å3": {"K": 22.6, "La": 23.6, "Sc": 12.7, "Te": 52.0}}, "structure": {"cell": {"a": 9.179, "c": 24.264}, "sites": [["K", "3a", 0, 0, 0], ["K", "9e", 0.5, 0, 0], ["La", "9d", 0.5, 0, 0.5], ["Sc", "3b", 0, 0, 0.5], ["Te", "6c", 0, 0, 0.2413], ["Te", "18h", 0.1566, 0.8434, 0.5707]], "relaxed_in": "r²SCAN+rVV10", "starting_structure": "a calculated one from the Alexandria database"}, "ground_state": {"method": "r²SCAN+rVV10", "program": "our DFT code", "energy_above_hull_meV_per_atom": 21, "magnetic_order": "none"}, "run_times": {"this_property": ["Our DFT code, r²SCAN+rVV10 single point with Bader charges (16 atoms, 4×4×4 k-mesh): 45 s on 4 vCPUs (Intel Xeon)."]}}